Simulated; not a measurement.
{"formula": "Si2ON2", "space_group": "Cmc2_1", "property": "electric field gradients and quadrupole couplings", "method": {"name": "r²SCAN", "program": "dft", "known_error": "In our tests on 74 crystals, 83 quadrupole couplings of various elements lay typically 10% from the measured ones, and within 25% four times in five, though small ones can be far off."}, "notes": ["The gradients are for atoms at rest. Vzz is the tensor's principal value of largest size. A coupling is the size of eQVzz/h, for the isotope's tabulated quadrupole moment Q (Stone, IAEA, INDC(NDS)-0833, 2021).", "The remaining notes are on the crystal's structure and ground state.", "The gap in r²SCAN is typically 20 to 30% too narrow, by our tests."], "values": {"sites": {"Si": {"Vzz_1e21_V_per_m2": -0.74, "asymmetry": 0.73}, "O": {"Vzz_1e21_V_per_m2": 8.94, "asymmetry": 0.07, "isotope": "17O", "quadrupole_coupling_size_MHz": 5.53, "highest_NQR_line_MHz": 1.66}, "N": {"Vzz_1e21_V_per_m2": -4.68, "asymmetry": 0.05, "Vzz_axis": "at 87° to its shortest bond (to Si)", "isotope": "14N", "quadrupole_coupling_size_MHz": 2.31, "highest_NQR_line_MHz": 1.76}}}, "structure": {"cell": {"a": 8.885, "b": 5.502, "c": 4.856}, "sites": [["Si", "8b", 0.1768, 0.1506, 0], ["O", "4a", 0, 0.2108, 0.0513], ["N", "8b", 0.2183, 0.1241, 0.6552]], "relaxed_in": "r²SCAN", "starting_structure": "a measured one from the Crystallography Open Database"}, "ground_state": {"method": "r²SCAN", "program": "dft", "energy_above_hull_meV_per_atom": 0, "magnetic_order": "none"}, "notes_on_the_results": {"notes": ["By Löwdin's projections, N's p orbital along the axis of Vzz holds 1.71 electrons, and the two across it 1.47 each on average. These counts move charge from anions to cations, so they compare only between sites with like neighbours, and to about 0.03 electron. They can explain a change of tens of percent in a gradient, but no smaller one."]}, "run_times": {"this_property": ["r²SCAN single point with electric field gradients (10 atoms, 300 k-points): 11 s on 4 vCPUs (Intel Xeon).", "r²SCAN single point (10 atoms, 300 k-points): 19 s on 4 vCPUs (Intel Xeon).", "Together these used 2.0 vCPU-minutes."]}}